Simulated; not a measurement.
{"formula": "Co2ZnGa5", "space_group": "P4_2/m", "property": "magnetic moments under pressure", "method": {"name": "r²SCAN, from cells of slightly less and more volume with the shape and atoms relaxed, at 0 K", "program": "dft", "known_error": "In our tests of r²SCAN on three strongly magnetic metals, the net moment's fall with pressure was within 12% of the measured one in two of them, but three times too small in YFe₂, and in 29 crystals whose d ln m/d ln V was 1 or more, another meta-GGA found no magnetic order in half, and typically differed by a factor of two in the rest."}, "caution": "The crystal's structure or ground state is in some doubt; see the notes after the results.", "structure": {"cell": {"a": 6.22, "c": 6.288}, "sites": [["Co", "4j", 0.1588, 0.3525, 0], ["Zn", "2a", 0, 0, 0], ["Ga", "2b", 0.5, 0.5, 0], ["Ga", "8k", 0.148, 0.6633, 0.2394]], "relaxed_in": "r²SCAN", "starting_structure": "a guess, made by putting other elements into another crystal's structure, and relaxing or resizing it with learned potentials"}, "values": {"log_moment_slope_with_log_volume": 2.6, "hydrostatic_bulk_modulus_GPa": 111}, "ground_state": {"method": "r²SCAN", "program": "dft", "energy_above_hull_meV_per_atom": 0, "magnetic_order": "ferromagnetic"}, "notes_on_the_results": {"notes": ["With 2% less and more volume (steps of 0.02 in ln V), and the shape and atoms relaxed, in the same magnetic order, the pressure changes by +2.33 and −2.13 GPa, which is a bulk modulus of 111 GPa. Each 1% of volume changes a by 0.26% and c by 0.47%.", "The integral of the spin density's size, which is 0.17 μB per atom, changes by −5.41% when squeezed and by +4.98% when stretched, so d ln m/d ln V is 2.60. The net moment changes by −0.037 and +0.032 μB per formula unit.", "The remaining notes are on the crystal's structure and ground state.", "DFT often gives a metal weak moments that the real one lacks, so this one's may not be real."]}, "run_times": {"this_property": ["r²SCAN relaxation in a fixed cell, 5 runs (16 atoms, 360 k-points, spin-polarised): from 46 s (1 step) to 97 s (4 steps) on 16 vCPUs (Intel Xeon), summing to 6.0 min."]}}